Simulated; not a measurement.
{"formula": "MgGaF5", "space_group": "C222_1", "property": "point defect", "of": {"defect": "Li on Mg's site"}, "method": {"name": "r²SCAN supercell at one k-point, searched from several starting structures in PBEsol, relaxed in VASP, given its energies by single points in our DFT code, corrected for its size, and set against HSE06's band edges", "program": "VASP 6.6.1 for the supercells' structures, with our DFT code for their energies, our DFT code for the band edges and the permittivity, and pydefect 0.10.1 for the correction", "known_error": "Twenty-four acceptors' levels were 0.26 eV from measured ones on average, and mostly too deep, and localised holes were up to 0.8 eV too deep; formation energies were 0.5 eV off for Schottky and Frenkel pairs, nearly all in halides, and a like calculation of neutral oxygen vacancies was 0.8 eV off. All those tests but the oxygen vacancies' had VASP's energies for the supercells, and not our DFT code's. The cells weren't relaxed again in our DFT code, which would usually change the energies only slightly. A capture's relaxation and emission peak are more sensitive to that."}, "notes": ["Charges from +3 to −1 were calculated, in a supercell of 84 atoms whose images lie 10.0 Å apart. There, at one mean-value k-point, away from Γ, VASP relaxed 16 defect structures with PBEsol, and then, with r²SCAN, the best at each charge that the defect held. A relaxation stops, often at its first step in the second functional, once it is predicted to gain under 4 meV more in the first or 8 meV in the second, and that gain is counted. One that runs out of steps may have up to 50 meV left. The size correction (after Kumagai and Oba) uses a static permittivity of 5.5 to 6.5 by axis.", "The remaining notes are on the crystal's structure and ground state.", "The gap of a halide in r²SCAN is typically 25 to 35% too narrow, by our tests."], "caution": "Some of these results are doubtful; see the notes after them.", "structure": {"cell": {"a": 4.744, "b": 14.141, "c": 4.575}, "sites": [["Mg", "4b", 0, 0.1887, 0.25], ["Ga", "4b", 0, 0.4083, 0.25], ["F", "4a", 0.6626, 0, 0], ["F", "8c", 0.1716, 0.3026, 0.0338], ["F", "8c", 0.1953, 0.1018, 0.9973]], "relaxed_in": "r²SCAN", "starting_structure": "a calculated one, made by putting other elements into a structure from the Materials Project or the Crystallography Open Database and relaxing it with the learned potential PET-OMat"}, "values": {"host_band_gap_eV": 8.34, "stable_charges": [0, -1], "further_charges_may_be_stable": true, "transition_levels": [{"charges": "0/-1", "above_valence_band_eV": 3.14, "below_conduction_band_eV": 5.2, "kind": "hole localised at the defect"}], "formation_energy_with_fermi_level_at_valence_band_top_eV": {"+1": null, "0": 0.79, "-1": 3.93}, "formation_energy_with_fermi_level_in_mid_gap_eV": -0.24, "growth_for_these_energies": {"favours_the_defect": "most", "chemical_potentials_from_elements_at_0_K_eV": {"Li": -5.53, "Mg": -9.33}, "in_equilibrium_with": ["the phases into which the crystal would decompose, in its place", "F₂ gas at 1000 K and 1 bar", "solid GaF₃ from the Materials Project", "solid MgF₂ from the Materials Project", "solid LiMgGaF₆ from Alexandria"]}, "unpaired_electrons": {"0": 1, "-1": 0}, "capture_of_a_carrier": {"charge_before": 0, "captures": "electron", "zero_phonon_line_eV": 5.2, "relaxation_energy_eV": 2.19, "mean_phonon_energy_meV": 45, "huang_rhys_factor": 49.1, "classical_barrier_to_nonradiative_capture_eV": 1.03, "emission_peak_if_radiative_eV": 3.0, "emission_width_at_300_K_eV": 0.88}}, "ground_state": {"method": "r²SCAN", "program": "our DFT code", "energy_above_hull_meV_per_atom": 17, "magnetic_order": "none"}, "notes_on_the_results": {"notes": ["Aligned by the mean electrostatic potential, HSE06's valence-band top lies 1.14 eV below r²SCAN's, and its conduction-band bottom 0.41 eV above r²SCAN's, whose gap is 6.79 eV with the supercell's settings. Unless it is said below, a deep level stays put while those edges move, so its depth changes by that edge's shift.", "The formation energies and levels are from single points in our DFT code with r²SCAN, at the same k-point, on the structures that VASP relaxed: the perfect cell's and the defect's at charges of +1, 0 and −1, and also as the trapped hole distorts it. The elements' energies are our DFT code's too, as the chemical potentials are. The structures, the spins, the orbitals that decide which states count and the relaxation that follows a capture are VASP's. So are r²SCAN's own gap and band edges above, and the energy by which the perfect crystal traps a carrier, which therefore compares only roughly with the energies here.", "At the level (0/−1) the hole is localised on a single F (one with 1 Ga and 1 Li neighbours). Its energy is taken from the orbital that it empties, in the distorted cell with that orbital filled, since r²SCAN would spread it out, and moves with the valence-band top from r²SCAN to HSE06. It isn't known whether the defect can turn positive, since no starting structure put a second hole into the first one's distortion.", "At a charge of −1, it has 6 F at 1.90 to 2.13 Å, where Mg had 6 F at 1.93 to 2.06 Å. At a charge of 0 the defect has the localised hole. 93% of its orbital is on one F. The F's bond to Ga, of 1.81 Å, lengthens by 0.35 Å, and its bond to Li, of 1.90 Å, lengthens by 0.28 Å. The F moves 0.18 Å relative to those neighbours.", "At a charge of +1 it or the atoms near it can rearrange, but the best such structure that was found didn't come out stable: it has 6 F at 1.84 to 2.11 Å, where Mg had 6 F at 1.93 to 2.06 Å, and lies 0.4 Å off the site, and 2 F atoms have moved 0.8 Å off their sites, and two F have formed a bond of 1.41 Å.", "These energies put the crystal 17 meV per atom above its competing phases of other formulas, which is within the functional's error, so it is taken as level with them, which narrows the chemical potentials' range or fixes them.", "At a charge of 0 the defect can capture an electron from the conduction-band bottom, which frees 5.20 eV. The atoms then move, by 3.3 amu^½ Å in mass-weighted distance, and give 2.19 eV to phonons, so the emission peaks at 3.00 eV. Of that relaxation, 0.60 eV is the correction for the cell's size, mostly for the ions' polarisation beyond it. The motion and its forces are only those within the cell. By the forces that set off that motion, the phonons' mean energy is 45 meV, and so the Huang–Rhys factor is 49. That makes the band 0.74 eV wide at half its height in the cold, and 0.88 eV at 300 K. The two states' parabolas cross 1.0 eV up, which is the classical barrier to capture without light. Any error in HSE06's gap passes into these energies. Stiff modes rule the phonons' mean energy, so the Huang–Rhys factor is a lower bound. The electron is taken from its band's edge, though by this method it first traps itself in this crystal, by 0.63 eV, which would lower the zero-phonon line by as much. In our tests in GaN, this method's emission peaks were 0.15 to 0.9 eV too low.", "By this method a hole also traps itself in the perfect crystal, by 1.87 eV, so no more than the rest of its depth binds it to the defect.", "F₂ is taken as no richer than at 1000 K and 1 bar, and all else is at 0 K. With the Fermi level less than 4.40 eV below the conduction-band bottom its energy is below zero, so it would form until it had pushed the Fermi level back.", "Only the nearest neighbours are listed, so longer bonds may be left out. HSE06 often makes so wide a gap too narrow, by a few tenths of an eV or, in the widest, by over 2 eV, so levels may lie further from one edge or both than is given, and one just inside the true gap may be missed. The edges' error also passes into the formation energies of charged states, and of those with a shallow or localised carrier.", "With two or more holes, this defect may have a lower structure than the search found, since the atoms around it can then bond or move in more ways than were tried. So the values that this is likeliest to change aren't given, and the others are for the structures that were found."]}, "run_times": {"this_property": ["Our DFT code, r²SCAN single point (14 atoms, 75 k-points): 11 s on 4 vCPUs (Intel Xeon).", "Our DFT code, HSE06 single point (14 atoms, 36 k-points): 16 s on 16 vCPUs (AMD EPYC).", "Our DFT code, r²SCAN single point with band energies (14 atoms, 144 k-points, bands at 4 k-points): 12 s on 4 vCPUs (AMD EPYC).", "Our DFT code, r²SCAN DFPT Γ-point phonons, permittivity and Born charges with their ground state (14 atoms, 75 k-points, further k-points of its own for the field's response): 27 s on 16 vCPUs (AMD EPYC).", "pydefect, finite-size charge corrections, 24 runs: 2 to 3 s each on 4 vCPUs (AMD EPYC), summing to 54 s.", "Our DFT code, r²SCAN single point, 5 runs (84 atoms, 1 k-point): from 22 s to 57 s (spin-polarised) on 4 vCPUs (Intel Xeon), summing to 2.6 min.", "Our DFT code, r²SCAN single point with band energies (14 atoms, 144 k-points, bands at 16 k-points): 15 s on 4 vCPUs (Intel Xeon).", "Its runs, timed or not, include those on the perfect crystal, and any on an element, but not those behind its hull of competing phases."]}}